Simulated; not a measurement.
{"formula": "C3H15Mo3N3S4", "space_group": "P-1", "property": "orbital make-up of the electronic states", "method": {"name": "r²SCAN+rVV10, with Löwdin's projections of the states", "program": "our DFT code", "known_error": "In our tests on 61 crystals, our DFT code and VASP agreed within 0.05 eV on a centre and 1 point on a share nine times in ten, but another choice of orbitals often changes a share by 10 to 60% of itself, and typically moves a centre by 0.1 eV, or by 0.3 for an early metal's d and 0.7 for a metal's p."}, "notes": ["Our DFT code projects the states on free atoms' orbitals, made orthogonal by Löwdin's method, and our own script averages over energy, so counts and shares are approximate.", "A shell's centre is the mean energy of the middle 80% of its filled states, over all its element's atoms, and its marks are the means around their 10% and 90% points. Its count includes its share of the bonds, so a formally empty shell has one too.", "What a shell has below the lowest energy that is counted, as in the 2s bands of N, O and F, is left out, so its count can be short.", "Energies are from the valence-band top, and states are counted down to −12 eV. A shell may have gaps between its marks, so its centre is a mean and needn't be a level. Weight in a distant band can pull a mark far out, and the centre too.", "The shares of the highest filled and the lowest empty state are means over any states that are degenerate with them. Those within 0.3 eV can differ, since a flatter band nearby can outweigh that state.", "The rest of the states lies in shells that aren't named, such as most elements' outer s, or in no orbital, as between the atoms. Most metals' empty p shells aren't projected on, so their neighbours' counts and shares take in part of that weight."], "caution": "The crystal's structure or ground state is in some doubt; see the notes after the results.", "structure": {"cell": {"a": 9.07, "b": 9.113, "c": 9.468, "alpha": 117.03, "beta": 103.98, "gamma": 106.09}, "sites": [["N", "2i", 0.072, 0.4012, 0.0983], ["N", "2i", 0.2373, 0.0287, 0.4906], ["N", "2i", 0.3792, 0.7922, 0.796], ["H", "2i", -0.0016, 0.1395, 0.0567], ["H", "2i", 0.0381, 0.6465, 0.0049], ["H", "2i", 0.0597, 0.714, 0.7911], ["H", "2i", 0.0891, 0.5272, 0.192], ["H", "2i", 0.0987, 0.1349, 0.3876], ["H", "2i", 0.0906, 0.9289, 0.2254], ["H", "2i", 0.156, 0.3246, 0.2692], ["H", "2i", 0.1494, 0.5759, 0.5785], ["H", "2i", 0.1367, 0.9336, 0.4809], ["H", "2i", 0.2259, 0.7752, 0.5743], ["H", "2i", 0.279, 0.1409, 0.3445], ["H", "2i", 0.3137, 0.9672, 0.4611], ["H", "2i", 0.3262, 0.6265, 0.5303], ["H", "2i", 0.3324, 0.8745, 0.8662], ["H", "2i", 0.4909, 0.8826, 0.8167], ["Mo", "2i", 0.3042, 0.4513, 0.037], ["Mo", "2i", 0.3816, 0.2848, 0.7743], ["Mo", "2i", 0.4403, 0.6302, 0.9101], ["C", "2i", 0.0391, 0.2808, 0.1625], ["C", "2i", 0.1723, 0.0591, 0.3526], ["C", "2i", 0.2629, 0.6869, 0.6081], ["S", "2i", 0.149, 0.3743, 0.7424], ["S", "2i", 0.2652, 0.1324, 0.9066], ["S", "2i", 0.3719, 0.7798, 0.1613], ["S", "2i", 0.4832, 0.533, 0.324]], "relaxed_in": "r²SCAN+rVV10", "starting_structure": "a measured one from the Crystallography Open Database"}, "values": {"filled_shells": {"N 2p": {"electrons_per_atom": 3.8, "centre_eV": -6.16, "lower_mark_eV": -8.6, "upper_mark_eV": -2.7}, "H 1s": {"electrons_per_atom": 0.5, "centre_eV": -5.95, "lower_mark_eV": -8.6, "upper_mark_eV": -3.5}, "Mo 4d": {"electrons_per_atom": 4.7, "centre_eV": -1.79, "lower_mark_eV": -4.2, "upper_mark_eV": -0.1}, "C 2p": {"electrons_per_atom": 3.1, "centre_eV": -5.9, "lower_mark_eV": -7.9, "upper_mark_eV": -3.9}, "S 3p": {"electrons_per_atom": 4.6, "centre_eV": -2.47, "lower_mark_eV": -4.2, "upper_mark_eV": -0.7}}, "shares_within_0.3_eV_of_the_valence_band_top_percent": {"Mo 4d": 75, "S 3p": 20, "N 2p": 2, "H 1s": 1, "the rest": 2}, "shares_within_0.3_eV_of_the_conduction_band_bottom_percent": {"Mo 4d": 64, "S 3p": 28, "H 1s": 1, "C 2p": 1, "the rest": 6}, "shares_of_the_highest_filled_state_percent": {"Mo 4d": 65, "S 3p": 28, "N 2p": 4, "H 1s": 1, "C 2p": 1, "the rest": 2}, "shares_of_the_lowest_empty_state_percent": {"Mo 4d": 62, "S 3p": 27, "H 1s": 2, "C 2p": 1, "the rest": 7}}, "ground_state": {"method": "r²SCAN+rVV10", "program": "our DFT code", "energy_above_hull_meV_per_atom": 95, "magnetic_order": "none"}, "notes_on_the_results": {"notes": ["The remaining notes are on the crystal's structure and ground state.", "In our tests on crystals of molecules, so narrow a gap in r²SCAN+rVV10 was typically 25 to 40% narrower than HSE06's."]}, "run_times": {"this_property": ["Our DFT code, r²SCAN+rVV10 single point with density of states (56 atoms, 4×4×4 k-mesh, 448-point k-mesh for the density of states): 2.7 min on 16 vCPUs (AMD EPYC)."]}}